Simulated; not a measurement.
{"formula": "Ni3S2", "space_group": "R32", "property": "sound speeds, the Debye temperature, and rough estimates of the thermal conductivity", "method": {"name": "Christoffel's equation for sound, starting from the crystal as relaxed in PBEsol", "program": "dft", "run_in": "PBEsol", "by_quantity": ["Debye temperature, longitudinal speed of sound, transverse speed of sound: PBEsol, from the elastic constants"], "in_general": "The elastic constants, from strained cells in the ground state's own method, give the speeds and the Debye temperature. Cahill's model gives the conductivity of a glass, and Slack's formula a rough one for the crystal, with no scattering calculated and the anharmonicity guessed from Poisson's ratio. In our test on 51 measured crystals, with r²SCAN's elastic constants, Slack's was typically off by a factor of 2.6, either way. The ground state's own program gives the stresses. Our own scripts fit the elastic constants to them, and apply the published formulas."}, "values": {"longitudinal_sound_speed_of_a_polycrystal_in_km/s": 6.13, "shear_sound_speed_of_a_polycrystal_in_km/s": 3.18, "Debye_mean_of_the_sound_speeds_in_km/s": 3.55, "highest_sound_speed_in_any_direction_in_km/s": 6.34, "lowest_sound_speed_in_any_direction_in_km/s": 2.86, "acoustic_impedance_of_a_polycrystal_in_MRayl": 38.1, "Debye_temperature_from_the_elastic_constants_in_K": 452, "least_lattice_thermal_conductivity_at_300_K_by_Cahill's_model_in_W/(m_K)": 1.08, "lattice_thermal_conductivity_at_300_K_by_Slack's_formula_in_W/(m_K)": null}, "structure": {"cell": {"a": 5.633, "c": 7.005}, "sites": [["Ni", "9d", 0.7444, 0, 0], ["S", "6c", 0, 0, 0.2468]], "relaxed_in": "PBEsol", "starting_structure": "a measured one from the Crystallography Open Database"}, "notes_on_the_results": {"notes": ["Sound, from the elastic constants by the DFT code's PBEsol: in a polycrystal 6.13 km/s lengthwise and 3.18 in shear, from a bulk modulus of 150 GPa, a shear modulus of 63.0 GPa and a density of 6.22 g/cm³. Its acoustic impedance is 38.1 MRayl.", "The three waves' speeds in km/s are 6.31, 3.26 and 2.86 along a; 6.26, 3.13 and 3.13 along c. Over all directions they range from 2.86 to 6.34.", "Debye temperature: 452 K, from a mean speed of 3.55 km/s, which is over the single crystal's directions and weights the slowest waves most.", "Cahill's model gives 1.08 W/(m K) at 300 K for the conductivity that its lattice would have as a glass, which is roughly the least that it could have.", "In PBEsol it is a metal, whose electrons carry and scatter heat, so Slack's estimate is left out."]}, "run_times": {"this_calculation": ["PBEsol relaxation in a fixed cell for the elastic constants, 4 runs (5 atoms, 17×17×17 k-mesh): from 63 s to 3.1 min (both of those: 4 steps) on 16 vCPUs, summing to 7.3 min."]}}